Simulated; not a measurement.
{"formula": "La6Ag5", "space_group": "Immm", "property": "optical response and colour of a metal", "method": {"name": "r²SCAN", "program": "dft", "known_error": "In our tests on 21 metals, its reflectance near 633 nm missed the measured one by 4 percentage points in the median, but by 19 to 28 in copper, TiN and AuAl₂, and in an earlier test by 38 in VN."}, "notes": ["The spectrum is that of independent particles, without local fields or spin–orbit coupling. The free electrons' damping isn't calculated, but taken as 0.1 eV. The transitions between bands are smeared by 0.1 eV, and their lifetimes, which would smooth peaks and dips, are left out.", "A reflectance is a flat surface's at normal incidence, and the colour is that of its mirror reflection in daylight. They and ε are means over polarisations. The film is free-standing and has that mean ε, and the sunlight is AM1.5G. The sphere is far smaller than the wavelength, and a value for a range is a mean over photon energy.", "r²SCAN puts the filled d bands of Ag too high, so any transitions from them begin too low, in a true metal by some tenths of an eV. r²SCAN misplaces the f levels of La, so the transitions from or to them are unreliable.", "The lowest plasmon is taken as the first energy at which ε₁ rises through zero with an ε₂ under 2, or under 5 if that zero is sharp. The strongest peak of energy loss can lie far higher. Over 8 eV ε₁ often grazes zero, so the plasmon can be many eV wide, and another zero could have counted. Its energy hasn't been tested against measurement."], "values": {"unscreened_plasma_energy_of_free_electrons_eV": 2.94, "least_unscreened_plasma_energy_over_polarisations_eV": 2.56, "polarisation_of_plasmon_and_onset": "along a", "lowest_plasmon_eV": 10.53, "interband_onset_eV": null, "reflectance_percent": {"450 nm": 47, "550 nm": 50, "633 nm": 58, "650 nm": 59}, "permittivity_at_633_nm": {"ε1": -6.2, "ε2": 13}, "interband_ε2": {"0.5 eV": 74, "0.75 eV": 32, "1 eV": 20, "1.25 eV": 18, "1.5 eV": 18, "2 eV": 12, "3 eV": 7.1, "5 eV": 4.1}, "plasmonic_quality_−ε1/ε2_at_633_nm": 0.5, "colour_CIELAB": {"L*": 78, "a*": 1, "b*": 5, "C*": 5}, "sunlight_absorbed_by_an_opaque_piece_percent": 40, "daylight_through_a_10_nm_film_percent": 37, "width_of_hyperbolic_range_eV": 0.0, "absorption_of_a_small_sphere_in_water_um2_per_um3": {"400 to 700 nm": 28, "700 to 1350 nm": 7.2}, "mean_interband_ε2_from_800_to_2500_nm": 27}, "structure": {"cell": {"a": 5.3, "b": 7.667, "c": 15.917}, "sites": [["La", "4g", 0, 0.2549, 0], ["La", "8l", 0, 0.2467, 0.3386], ["Ag", "2b", 0, 0.5, 0.5], ["Ag", "4i", 0, 0, 0.1709], ["Ag", "4j", 0.5, 0, 0.3262]], "relaxed_in": "r²SCAN", "starting_structure": "a calculated one from the Alexandria database"}, "ground_state": {"method": "r²SCAN", "program": "dft", "energy_above_hull_meV_per_atom": 66, "magnetic_order": "none"}, "notes_on_the_results": {"notes": ["The free electrons' plasma energy is 2.94 eV (3.2 along a, 3.0 along b and 2.6 along c). The plasmon is given for light polarised along a, where the crystal conducts best. That polarisation's ε₁ first rises through zero at 3.53 eV, but with an ε₂ of 6.4 that is too damped to count as a plasmon. The lowest zero that is sharp, or has little loss, is the plasmon at 10.53 eV.", "Up to 8 eV, the mean ε₂ of the transitions between bands has local peaks of 7.3 at 4.0 eV and 6.1 at 6.0 eV. For light polarised along a, the ε₂ of the transitions between bands is already over 1 at 0.3 eV, the lowest energy that is looked at, so no onset is given. A clear window, in which it stays under 1 just above the plasmon, is looked for only where the plasmon lies under 5 eV.", "At 633 nm, depending on the polarisation, it reflects 60% along a, 60% along b and 55% along c, a contrast of 4 points by the unrounded values.", "Between 0.5 and 5 eV, a small sphere of it in water absorbs with its most prominent peak at 4.76 eV, where its cross-section for each volume is 82 μm² per μm³ and ε is −0.90 + 4.4i for the polarisation that absorbs most. The sphere's plasmon needs ε₁ near −3.5 and a small ε₂.", "From 5.69 eV to 5.93 eV, ε₁ is negative for one polarisation and positive for another, and that is the widest of several such stretches. But to count as hyperbolic it has to be larger in size than ε₂ in both, and no such range is 0.05 eV wide. Within that stretch it comes nearest at 5.86 eV, where ε is −0.14 + 5.9i along a, 0.42 + 6.2i along b and −0.35 + 5.8i along c."]}, "run_times": {"this_property": ["r²SCAN single point with independent-particle optics (11 atoms, 192 k-points, 96-point k-mesh for the optics, 242 bands, k·p interpolation between the k-points): 6.6 min on 4 vCPUs (Intel Xeon)."]}}